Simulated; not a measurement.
{"formula": "La6As5Se", "space_group": "C2/m", "property": "surface energy and work function", "of": {"face": "(0 1 0)", "terminations": ["La2As2, with La2As2 at 2.15 Å beneath it as cut", "La2AsSe, with La2As2 at 2.19 Å beneath it as cut"]}, "method": {"name": "r²SCAN+rVV10 on a slab", "program": "dft", "known_error": "In our r²SCAN tests, work functions were 0.2 eV too low on average and up to 0.7 (37 faces of 16 crystals), and five elements' mean surface energies within 21% of measurement; compounds' are untested."}, "notes": ["The surface stress is rough: in our test on one face of a metal, it went from 0.8 to 1.9 N/m with the mesh and the thickness.", "The cut breaks 11.2 La–As (3.07 to 3.08 Å) and 3.7 La–Se (3.12 Å) bonds per nm², for the two new faces together.", "The slab's two sides differ, so its energy and stress are their means, and any pair of numbers is in the order of the terminations.", "The slab is bare and stoichiometric. A learned potential (PET-OMat) chose its cut and starting positions, from which r²SCAN+rVV10 relaxed it, with its middle held. A reconstruction may have been missed, and no other thickness was tried."], "structure": {"cell": {"a": 7.541, "b": 13.068, "c": 7.54, "beta": 109.47}, "sites": [["La", "4i", 0.2466, 0, 0.7529], ["La", "8j", 0.2469, 0.1689, 0.2474], ["As", "2a", 0, 0, 0], ["As", "4g", 0, 0.3345, 0], ["As", "4h", 0, 0.1669, 0.5], ["Se", "2d", 0, 0.5, 0.5]], "relaxed_in": "r²SCAN+rVV10", "starting_structure": "a calculated one from the Alexandria database", "slab": {"atoms": 24, "thickness_A": 13.1, "surface_cell": {"a": 7.54, "b": 7.54, "gamma": 70.5}}}, "values": {"mean_surface_energy_J_per_m2": 1.31, "work_function_eV": [3.14, 2.78], "mean_tensile_surface_stress_averaged_over_directions_N_per_m": 0.9, "outer_atoms_move_out_from_slab_middle_A": [{"As": -0.04, "La": -0.1}, {"La": -0.17, "As": -0.01, "Se": -0.01}]}, "ground_state": {"method": "r²SCAN+rVV10", "program": "dft", "energy_above_hull_meV_per_atom": 0, "magnetic_order": "none"}, "run_times": {"this_property": ["The learned potential PET-OMat, first guess at the structure, which DFT may not use (12 atoms): 6 s on 4 vCPUs (AMD EPYC).", "The learned potential PET-OMat, screening and relaxations of candidate slabs, 3 runs (at most 112 atoms): from 24 s (1 face) to 3.5 min (17 faces) on 16 vCPUs (AMD EPYC), summing to 4.5 min.", "r²SCAN+rVV10 relaxation in a fixed cell, 3 runs (cell with vacuum): from 86 s (24 atoms, 25 k-points, 4 steps) to 2.1 min (48 atoms, 12 k-points, 5 steps) on 16 vCPUs (Intel Xeon), summing to 5.2 min.", "r²SCAN+rVV10 single point, 6 runs: from 83 s (12 atoms, 660 k-points) to 3.4 min (48 atoms, 30 k-points, cell with vacuum) on 16 vCPUs (Intel Xeon), summing to 13 min.", "Together these used 6.2 vCPU-hours.", "These runs were for 3 cuts of its faces together."]}}